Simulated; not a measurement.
{"material": "P6₃/mmc InGaO₃(0001) on Immm CsS(011)", "family": "junctions of semiconductors and insulators", "design": {"substrate": "CsS", "film": "InGaO3", "fit": 1}, "method": "One abrupt interface between two stoichiometric slabs in vacuum, at 0 K, with the film strained to the substrate. Indices are on the axes of each space group's standard setting. Each crystal was relaxed beforehand in r²SCAN+rVV10 in VASP. The learned potential PET-MAD ranked its faces and endings, and with D3 chose the arrangement, and but for magnetic metals and some other magnets set the film's thinning and inner displacements and each slab's far face, which DFT holds as they are. r²SCAN+rVV10 in our DFT code (PAW, 480 eV, dipole correction) relaxed up to 6 Å on each side of the interface, and the same atoms of each slab alone, for up to three pairs of endings. The values are those of the pair with the highest work of separation less the cost of its two cuts, which is the potential's less what the bare slabs gain in DFT. Band edges are those of the unstrained bulk crystals in HSE06, plus any spin–orbit shift from r²SCAN in VASP, lined up by the atoms' potentials in each slab's middle, and followed to the interface along any field there.", "check_against_measurements": {"summary": "The valence offsets were compared with published measurements on 103 pairs, whatever face was measured, and the conduction offsets on 40, many of them derived from measured gaps. They were 0.91 and 0.93 eV off (root mean square). Half of the valence offsets were within 0.38 eV, but 19 missed by over 1 eV, and the worst by 3.9 eV. Sorted afterwards, those with a face that is said to be made neutral by a partly filled plane, or with a warning of a field, did no better than predicting no change, and those with a gap of over 6 eV were about 1.2 eV off. The work and the dipole are unchecked. About a fifth of the library was added after this comparison: most of its magnets, ordered alloys and semimetals, every crystal of over 24 atoms, and those with Pr, Nd or a noble gas.", "properties": {"valence offset": {"bar": "missed, with a mean error in a change of 0.92 eV, against a bar of 0.35 and 1.76 for predicting no change", "least_change_taken_as_resolved": "0.95 eV"}, "conduction offset": {"bar": "missed, with a mean error in a change of 0.70 eV, against a bar of 0.35 and 1.42 for predicting no change", "least_change_taken_as_resolved": "0.95 eV"}}}, "known_limit": "Our DFT code often warns that a k-mesh, which is shifted off Γ, lacks the crystal's symmetry. For 107 bulk crystals with that warning, the HSE06 gaps were within 0.1 eV of VASP's. Its effect on the slabs is untested.", "warnings": ["Nothing tests how far the two crystals would react in time, or whether this interface could be grown. Other faces, endings or oxygen contents can give very different values."], "caution": "Some of these results are doubtful; see the notes after them.", "substrate": {"formula": "CsS", "space_group": "Immm", "lattice_lengths_A": [5.132, 7.331, 8.886], "face": "(011)", "cells_in_the_ending": 1, "outer_planes_before_relaxing": "Cs, S at 0.5 Å, S at 2.1 Å, Cs at 2.7 Å", "on_the_relaxed_bare_face": "each element's outermost atom lies at a depth of 0.0 Å for Cs and 0.5 Å for S", "hse06_gap_eV": 2.7, "r2scan_rvv10_gap_without_spin_orbit_coupling_eV": 1.91, "spin_orbit_coupling_included": true, "bare_ionisation_energy_eV": 3.36, "bare_electron_affinity_eV": 0.65}, "film": {"formula": "InGaO3", "space_group": "P6_3/mmc", "lattice_lengths_A": [3.322, 3.322, 12.027], "face": "(0001)", "cells_in_the_ending": 2, "outer_planes_before_relaxing": "GaO, O₂ at 2.0 Å", "on_the_relaxed_bare_face": "each element's outermost atom lies at a depth of 0.0 Å for O, 0.6 Å for Ga and 3.5 Å for In", "note": "The lattice lengths are the unstrained crystal's, and the bare levels the strained film's.", "hse06_gap_eV": 3.3, "r2scan_rvv10_gap_without_spin_orbit_coupling_eV": 2.19, "spin_orbit_coupling_included": true, "bare_ionisation_energy_eV": 7.72, "bare_electron_affinity_eV": 4.43}, "fit": "12 cells of InGaO₃(0001) on 4 of CsS(011), with [2-1-10] along [100], in 118.2 Å² and 244 atoms; the film is strained by +3.0% and +0.1% in the plane and −1.3% along its normal", "values": {"valence_offset_eV": -2.66, "conduction_offset_eV": -2.07, "work_of_separation_J_per_m2": 0.79, "shortest_distance_across_A": 2.33, "interface_dipole_eV": 1.71, "alignment": "staggered (type II), with the lower conduction edge in InGaO₃ and the higher valence edge in CsS"}, "standard_errors": {"valence_offset_eV": 0.2, "conduction_offset_eV": 0.2, "interface_dipole_eV": 0.2}, "definitions": {"valence_offset_eV": "The film's valence edge less the substrate's.", "conduction_offset_eV": "The film's conduction edge less the substrate's.", "work_of_separation_J_per_m2": "The energy to part the interface into two relaxed slabs, with the film still strained.", "shortest_distance_across_A": "The shortest distance between an atom of the substrate and one of the film.", "interface_dipole_eV": "How far joining raises the film's levels against the substrate's, from where a common vacuum level puts them.", "standard_errors": "Rough allowances for tied endings, a field in a slab, charge in r²SCAN's bands or a semimetal's gap on the k-mesh. They aren't statistical, and leave out the method's own error."}, "search": ["the learned potential PET-MAD, with D3's dispersion, relaxed 32 placings, and has a work of separation of 0.81 J/m² for this one", "CsS ends, before relaxing and in one cell of its face, in Cs, S at 0.5 Å, S at 2.1 Å, Cs at 2.7 Å", "InGaO₃(0001) is made neutral by a partly filled outer plane, and ends, before relaxing and in 2 cells of its face, in GaO, O₂ at 2.0 Å"], "other_endings": [], "bonding": "shortest distance across 2.33 Å (Ga–S, the film's atom first); contacts within 1.17 times their covalent radii and 0.7 Å of both atoms' shortest: Ga–S 3.4 per nm² at 2.33–2.38 Å, O–Cs 16.9 per nm² at 2.84–3.43 Å, In–Cs 0.8 per nm² at 3.63 Å", "structure": {"cell_A": [[-10.264, 0.0, 0.0], [0.0, -11.519, 0.0], [0.0, 0.0, 53.76]], "symbols": "Cs S S Cs Cs S S Cs Cs S S Cs Cs S S Cs Cs S S Cs Cs S S Cs Cs S S Cs Cs S S Cs Cs S S Cs Cs S S Cs Cs S S Cs Cs S S Cs Cs S S Cs Cs S S Cs Cs S S Cs Cs S S Cs Ga O O O In In O O Ga O Ga O O O In In O O Ga O Ga O O O In In O O O Ga Ga O O O In In O O Ga O Ga O O O In In O O Ga O Ga O O O In In O O O Ga Ga O O O In In O O Ga O Ga O O O In In O O Ga O Ga O O O In In O O O Ga Ga O O O In In O O Ga O Ga O O O In In O O Ga O Ga O O O In In O O O Ga Ga O O O In In O O Ga O Ga O O O In In O O Ga O Ga O O O In In O O O Ga Ga O O O In In O O Ga O Ga O O O In In O O Ga O Ga O O O In In O O O Ga", "substrate_atoms": 64, "positions_from_the_learned_potential_A": [[-7.7, -3.21, 7.31], [-5.14, -5.46, 7.81], [-5.14, -4.13, 9.46], [-5.14, -0.65, 9.96], [-5.13, -4.29, 12.95], [-5.13, -0.81, 13.47], [-7.7, -5.23, 15.1], [-7.7, -1.76, 15.62], [-7.7, -5.38, 18.61], [-7.7, -1.91, 19.13], [-7.7, -0.57, 20.75], [-5.13, -2.85, 21.27], [-8.11, -0.8, 24.7], [-4.96, -2.91, 24.48], [-5.24, -1.58, 26.07], [-7.05, -3.87, 27.58], [-2.57, -3.21, 7.31], [-0.01, -5.46, 7.81], [-0.01, -4.13, 9.46], [-0.01, -0.65, 9.96], [-10.26, -4.29, 12.95], [-10.26, -0.81, 13.47], [-2.57, -5.23, 15.1], [-2.57, -1.76, 15.62], [-2.57, -5.38, 18.61], [-2.57, -1.91, 19.13], [-2.57, -0.57, 20.75], [-10.26, -2.85, 21.27], [-2.46, -0.63, 24.39], [-0.34, -3.23, 24.98], [-10.25, -3.56, 27.02], [-3.09, -4.0, 26.97], [-5.14, -8.97, 7.31], [-2.57, -11.22, 7.81], [-2.57, -9.89, 9.46], [-2.57, -6.41, 9.96], [-2.57, -10.05, 12.95], [-2.57, -6.57, 13.47], [-5.13, -10.99, 15.1], [-5.13, -7.52, 15.62], [-5.13, -11.14, 18.61], [-5.13, -7.67, 19.13], [-5.13, -6.33, 20.75], [-2.57, -8.61, 21.27], [-5.16, -6.36, 24.35], [-2.72, -8.71, 24.49], [-2.46, -7.35, 26.07], [-4.61, -9.76, 27.0], [-0.0, -8.97, 7.31], [-7.7, -11.22, 7.81], [-7.7, -9.89, 9.46], [-7.7, -6.41, 9.96], [-7.7, -10.05, 12.95], [-7.7, -6.57, 13.47], [-10.26, -10.99, 15.1], [-10.26, -7.52, 15.62], [-10.26, -11.14, 18.61], [-10.26, -7.67, 19.13], [-10.26, -6.33, 20.75], [-7.7, -8.61, 21.27], [-9.84, -6.61, 24.71], [-7.27, -8.95, 24.95], [-7.72, -9.3, 26.96], [-0.66, -9.64, 27.59], [-8.99, -8.57, 45.81], [-0.44, -8.63, 46.45], [-0.43, -11.08, 43.91], [-8.99, -8.28, 44.01], [-8.99, -0.5, 42.97], [-0.44, -9.24, 42.84], [-2.15, -10.12, 41.86], [-0.44, -7.29, 41.92], [-2.15, -10.17, 39.95], [-8.99, -0.59, 39.95], [-0.44, -7.29, 39.95], [-0.44, -9.23, 39.95], [-2.15, -10.15, 38.01], [-0.44, -7.27, 38.01], [-8.99, -0.56, 36.98], [-0.44, -9.2, 36.98], [-0.44, -11.12, 35.96], [-8.99, -8.24, 35.96], [-0.44, -11.1, 34.02], [-8.99, -0.53, 34.02], [-8.99, -8.22, 34.02], [-0.44, -9.17, 34.02], [-0.38, -11.11, 32.05], [-8.96, -8.36, 32.03], [-8.98, -0.59, 31.18], [-0.52, -9.15, 31.17], [-2.09, -10.12, 30.08], [-0.3, -7.31, 30.01], [-9.15, -0.68, 27.54], [-0.06, -5.98, 28.56], [-8.99, -2.81, 45.81], [-0.44, -2.87, 46.45], [-0.43, -5.32, 43.91], [-8.99, -2.52, 44.01], [-8.99, -6.26, 42.97], [-0.44, -3.48, 42.84], [-2.15, -4.36, 41.86], [-0.44, -1.53, 41.92], [-2.15, -4.41, 39.95], [-8.99, -6.35, 39.95], [-0.44, -1.53, 39.95], [-0.44, -3.47, 39.95], [-2.15, -4.39, 38.01], [-0.44, -1.51, 38.01], [-8.99, -6.32, 36.98], [-0.44, -3.44, 36.98], [-0.44, -5.36, 35.96], [-8.99, -2.48, 35.96], [-0.44, -5.34, 34.02], [-8.99, -6.29, 34.02], [-8.99, -2.46, 34.02], [-0.44, -3.41, 34.02], [-0.45, -5.4, 32.1], [-9.02, -2.6, 32.03], [-9.0, -6.35, 31.18], [-0.52, -3.49, 31.02], [-2.24, -4.32, 30.09], [-0.45, -1.53, 29.95], [-8.83, -6.44, 27.54], [-0.47, -1.53, 28.08], [-2.15, -8.57, 45.81], [-3.86, -8.63, 46.45], [-3.86, -11.08, 43.91], [-2.15, -8.28, 44.01], [-2.15, -0.5, 42.97], [-3.86, -9.24, 42.84], [-5.57, -10.12, 41.86], [-3.86, -7.29, 41.92], [-5.57, -10.17, 39.95], [-2.15, -0.59, 39.95], [-3.86, -7.29, 39.95], [-3.86, -9.23, 39.95], [-5.57, -10.15, 38.01], [-3.86, -7.27, 38.01], [-2.15, -0.56, 36.98], [-3.86, -9.2, 36.98], [-3.86, -11.12, 35.96], [-2.15, -8.24, 35.96], [-3.86, -11.1, 34.02], [-2.15, -0.53, 34.02], [-2.15, -8.22, 34.02], [-3.86, -9.17, 34.02], [-3.84, -11.17, 32.08], [-2.18, -8.15, 32.07], [-2.14, -0.52, 31.04], [-3.84, -9.21, 31.1], [-5.47, -10.08, 30.09], [-3.86, -7.29, 29.92], [-2.24, -0.95, 27.57], [-3.67, -6.92, 28.12], [-2.15, -2.81, 45.81], [-3.86, -2.87, 46.45], [-3.86, -5.32, 43.91], [-2.15, -2.52, 44.01], [-2.15, -6.26, 42.97], [-3.86, -3.48, 42.84], [-5.57, -4.36, 41.86], [-3.86, -1.53, 41.92], [-5.57, -4.41, 39.95], [-2.15, -6.35, 39.95], [-3.86, -1.53, 39.95], [-3.86, -3.47, 39.95], [-5.57, -4.39, 38.01], [-3.86, -1.51, 38.01], [-2.15, -6.32, 36.98], [-3.86, -3.44, 36.98], [-3.86, -5.36, 35.96], [-2.15, -2.48, 35.96], [-3.86, -5.34, 34.02], [-2.15, -6.29, 34.02], [-2.15, -2.46, 34.02], [-3.86, -3.41, 34.02], [-3.88, -5.41, 32.08], [-2.15, -2.41, 32.07], [-2.15, -6.25, 30.97], [-3.88, -3.46, 31.09], [-5.63, -4.36, 30.08], [-3.86, -1.53, 29.92], [-1.91, -6.2, 28.22], [-4.04, -1.16, 28.12], [-5.57, -8.57, 45.81], [-7.28, -8.63, 46.45], [-7.28, -11.08, 43.91], [-5.57, -8.28, 44.01], [-5.57, -0.5, 42.97], [-7.28, -9.24, 42.84], [-8.99, -10.12, 41.86], [-7.28, -7.29, 41.92], [-8.99, -10.17, 39.95], [-5.57, -0.59, 39.95], [-7.28, -7.29, 39.95], [-7.28, -9.23, 39.95], [-8.99, -10.15, 38.01], [-7.28, -7.27, 38.01], [-5.57, -0.56, 36.98], [-7.28, -9.2, 36.98], [-7.28, -11.12, 35.96], [-5.57, -8.24, 35.96], [-7.28, -11.1, 34.02], [-5.57, -0.53, 34.02], [-5.57, -8.22, 34.02], [-7.28, -9.17, 34.02], [-7.26, -11.16, 32.1], [-5.57, -8.17, 32.07], [-5.57, -0.5, 30.97], [-7.2, -9.25, 31.01], [-8.51, -10.49, 29.75], [-7.26, -7.29, 29.94], [-5.81, -0.45, 28.23], [-7.24, -7.28, 28.07], [-5.57, -2.81, 45.81], [-7.28, -2.87, 46.45], [-7.28, -5.32, 43.91], [-5.57, -2.52, 44.01], [-5.57, -6.26, 42.97], [-7.28, -3.48, 42.84], [-8.99, -4.36, 41.86], [-7.28, -1.53, 41.92], [-8.99, -4.41, 39.95], [-5.57, -6.35, 39.95], [-7.28, -1.53, 39.95], [-7.28, -3.47, 39.95], [-8.99, -4.39, 38.01], [-7.28, -1.51, 38.01], [-5.57, -6.32, 36.98], [-7.28, -3.44, 36.98], [-7.28, -5.36, 35.96], [-5.57, -2.48, 35.96], [-7.28, -5.34, 34.02], [-5.57, -6.29, 34.02], [-5.57, -2.46, 34.02], [-7.28, -3.41, 34.02], [-7.34, -5.36, 32.05], [-5.53, -2.4, 32.06], [-5.57, -6.28, 31.04], [-7.2, -3.39, 31.17], [-9.47, -4.72, 29.75], [-7.42, -1.55, 30.01], [-5.47, -6.69, 27.57], [-7.66, -0.24, 28.56]], "relaxed_positions_A": [[-7.7, -3.21, 7.31], [-5.14, -5.46, 7.81], [-5.14, -4.13, 9.46], [-5.14, -0.65, 9.96], [-5.13, -4.29, 12.95], [-5.13, -0.81, 13.47], [-7.7, -5.23, 15.1], [-7.7, -1.76, 15.62], [-7.7, -5.38, 18.61], [-7.7, -1.91, 19.13], [-7.7, -0.57, 20.75], [-5.13, -2.85, 21.27], [-8.13, -0.82, 24.61], [-4.95, -2.87, 24.52], [-5.24, -1.53, 26.08], [-7.03, -3.89, 27.52], [-2.57, -3.21, 7.31], [-0.01, -5.46, 7.81], [-0.01, -4.13, 9.46], [-0.01, -0.65, 9.96], [-10.26, -4.29, 12.95], [-10.26, -0.81, 13.47], [-2.57, -5.23, 15.1], [-2.57, -1.76, 15.62], [-2.57, -5.38, 18.61], [-2.57, -1.91, 19.13], [-2.57, -0.57, 20.75], [-10.26, -2.85, 21.27], [-2.45, -0.6, 24.33], [-0.37, -3.26, 25.02], [-10.24, -3.58, 27.06], [-3.09, -4.02, 27.0], [-5.14, -8.97, 7.31], [-2.57, -11.22, 7.81], [-2.57, -9.89, 9.46], [-2.57, -6.41, 9.96], [-2.57, -10.05, 12.95], [-2.57, -6.57, 13.47], [-5.13, -10.99, 15.1], [-5.13, -7.52, 15.62], [-5.13, -11.14, 18.61], [-5.13, -7.67, 19.13], [-5.13, -6.33, 20.75], [-2.57, -8.61, 21.27], [-5.23, -6.36, 24.32], [-2.75, -8.65, 24.53], [-2.45, -7.3, 26.09], [-4.6, -9.78, 27.02], [-0.0, -8.97, 7.31], [-7.7, -11.22, 7.81], [-7.7, -9.89, 9.46], [-7.7, -6.41, 9.96], [-7.7, -10.05, 12.95], [-7.7, -6.57, 13.47], [-10.26, -10.99, 15.1], [-10.26, -7.52, 15.62], [-10.26, -11.14, 18.61], [-10.26, -7.67, 19.13], [-10.26, -6.33, 20.75], [-7.7, -8.61, 21.27], [-9.83, -6.61, 24.62], [-7.29, -9.01, 25.01], [-7.72, -9.33, 27.04], [-0.67, -9.65, 27.53], [-8.99, -8.55, 45.78], [-0.44, -8.61, 46.42], [-0.43, -11.06, 43.88], [-8.99, -8.26, 43.98], [-8.99, -0.49, 42.94], [-0.43, -9.22, 42.81], [-2.15, -10.1, 41.83], [-0.43, -7.27, 41.89], [-2.15, -10.15, 39.92], [-8.99, -0.57, 39.92], [-0.43, -7.27, 39.92], [-0.43, -9.21, 39.92], [-2.15, -10.13, 37.98], [-0.44, -7.25, 37.98], [-8.99, -0.54, 36.95], [-0.44, -9.18, 36.95], [-0.44, -11.1, 35.93], [-8.99, -8.22, 35.93], [-0.43, -11.08, 33.98], [-8.99, -0.51, 33.98], [-8.99, -8.2, 33.98], [-0.43, -9.15, 33.98], [-0.38, -11.09, 32.04], [-8.96, -8.34, 32.03], [-8.99, -0.58, 31.17], [-0.51, -9.14, 31.12], [-2.09, -10.1, 30.05], [-0.24, -7.31, 29.99], [-9.15, -0.69, 27.52], [-0.03, -5.96, 28.54], [-8.99, -2.79, 45.78], [-0.44, -2.85, 46.42], [-0.43, -5.3, 43.88], [-8.99, -2.5, 43.98], [-8.99, -6.24, 42.94], [-0.43, -3.46, 42.81], [-2.15, -4.34, 41.83], [-0.43, -1.51, 41.89], [-2.15, -4.39, 39.92], [-8.99, -6.33, 39.92], [-0.43, -1.51, 39.92], [-0.43, -3.45, 39.92], [-2.15, -4.37, 37.98], [-0.44, -1.49, 37.98], [-8.99, -6.3, 36.95], [-0.44, -3.42, 36.95], [-0.44, -5.34, 35.93], [-8.99, -2.46, 35.93], [-0.43, -5.32, 33.98], [-8.99, -6.27, 33.98], [-8.99, -2.44, 33.98], [-0.43, -3.39, 33.98], [-0.46, -5.39, 32.08], [-9.02, -2.58, 32.03], [-8.98, -6.34, 31.17], [-0.51, -3.47, 31.01], [-2.24, -4.25, 30.08], [-0.45, -1.51, 29.95], [-8.82, -6.45, 27.52], [-0.47, -1.53, 28.07], [-2.15, -8.55, 45.78], [-3.86, -8.61, 46.42], [-3.85, -11.06, 43.88], [-2.14, -8.26, 43.98], [-2.14, -0.49, 42.94], [-3.86, -9.22, 42.81], [-5.57, -10.1, 41.83], [-3.85, -7.27, 41.89], [-5.57, -10.15, 39.92], [-2.15, -0.57, 39.92], [-3.86, -7.27, 39.92], [-3.86, -9.21, 39.92], [-5.57, -10.13, 37.98], [-3.86, -7.25, 37.98], [-2.15, -0.54, 36.95], [-3.86, -9.18, 36.95], [-3.86, -11.1, 35.93], [-2.15, -8.22, 35.93], [-3.86, -11.08, 33.98], [-2.15, -0.51, 33.98], [-2.15, -8.2, 33.98], [-3.86, -9.15, 33.98], [-3.85, -11.16, 32.05], [-2.17, -8.13, 32.04], [-2.15, -0.51, 31.0], [-3.83, -9.19, 31.09], [-5.47, -10.01, 30.08], [-3.88, -7.29, 29.9], [-2.22, -0.96, 27.57], [-3.68, -6.94, 28.1], [-2.15, -2.79, 45.78], [-3.86, -2.85, 46.42], [-3.85, -5.3, 43.88], [-2.14, -2.5, 43.98], [-2.14, -6.24, 42.94], [-3.86, -3.46, 42.81], [-5.57, -4.34, 41.83], [-3.85, -1.51, 41.89], [-5.57, -4.39, 39.92], [-2.15, -6.33, 39.92], [-3.86, -1.51, 39.92], [-3.86, -3.45, 39.92], [-5.57, -4.37, 37.98], [-3.86, -1.49, 37.98], [-2.15, -6.3, 36.95], [-3.86, -3.42, 36.95], [-3.86, -5.34, 35.93], [-2.15, -2.46, 35.93], [-3.86, -5.32, 33.98], [-2.15, -6.27, 33.98], [-2.15, -2.44, 33.98], [-3.86, -3.39, 33.98], [-3.86, -5.4, 32.05], [-2.15, -2.39, 32.07], [-2.14, -6.24, 30.85], [-3.88, -3.43, 31.09], [-5.62, -4.34, 30.05], [-3.83, -1.53, 29.9], [-1.91, -6.2, 28.38], [-4.03, -1.18, 28.1], [-5.57, -8.55, 45.78], [-7.28, -8.61, 46.42], [-7.28, -11.06, 43.88], [-5.57, -8.26, 43.98], [-5.57, -0.49, 42.94], [-7.28, -9.22, 42.81], [-8.99, -10.1, 41.83], [-7.28, -7.27, 41.89], [-8.99, -10.15, 39.92], [-5.57, -0.57, 39.92], [-7.28, -7.27, 39.92], [-7.28, -9.21, 39.92], [-8.99, -10.13, 37.98], [-7.28, -7.25, 37.98], [-5.57, -0.54, 36.95], [-7.28, -9.18, 36.95], [-7.28, -11.1, 35.93], [-5.57, -8.22, 35.93], [-7.28, -11.08, 33.98], [-5.57, -0.51, 33.98], [-5.57, -8.2, 33.98], [-7.28, -9.15, 33.98], [-7.25, -11.15, 32.08], [-5.57, -8.15, 32.07], [-5.57, -0.48, 30.86], [-7.2, -9.23, 31.0], [-8.52, -10.47, 29.75], [-7.26, -7.27, 29.95], [-5.8, -0.45, 28.37], [-7.24, -7.29, 28.07], [-5.57, -2.79, 45.78], [-7.28, -2.85, 46.42], [-7.28, -5.3, 43.88], [-5.57, -2.5, 43.98], [-5.57, -6.24, 42.94], [-7.28, -3.46, 42.81], [-8.99, -4.34, 41.83], [-7.28, -1.51, 41.89], [-8.99, -4.39, 39.92], [-5.57, -6.33, 39.92], [-7.28, -1.51, 39.92], [-7.28, -3.45, 39.92], [-8.99, -4.37, 37.98], [-7.28, -1.49, 37.98], [-5.57, -6.3, 36.95], [-7.28, -3.42, 36.95], [-7.28, -5.34, 35.93], [-5.57, -2.46, 35.93], [-7.28, -5.32, 33.98], [-5.57, -6.27, 33.98], [-5.57, -2.44, 33.98], [-7.28, -3.39, 33.98], [-7.33, -5.33, 32.04], [-5.55, -2.37, 32.04], [-5.57, -6.27, 31.0], [-7.21, -3.38, 31.12], [-9.45, -4.71, 29.75], [-7.47, -1.56, 29.99], [-5.49, -6.71, 27.57], [-7.68, -0.21, 28.54]], "largest_force_eV_per_A": 0.016}, "notes_on_the_results": {"warnings": ["InGaO₃'s bare levels, and so the dipole, are those of its partly filled plane, and may be far from a real surface's. So may the line-up, where the crystals hardly bond.", "In r²SCAN's narrower gaps the two crystals' bands overlap, so charge that passes between them may make the offsets too small.", "The joined cell has rearranged, moving an atom of S in CsS by 2.0 Å and an atom of Ga in InGaO₃ by 1.5 Å, and another search could end elsewhere.", "The calculated cell of CsS differs in shape from its measured one by over 5%, so the fit and the strains may not be the real crystal's."]}, "run_times": ["structure search with the learned potential PET-MAD and D3 (244 atoms): 1,345 s on 16 vCPUs (AMD EPYC).", "r²SCAN+rVV10 potentials and edges of a bulk crystal in our DFT code, 2 runs (4 to 10 atoms): 5 to 6 s each on 16 vCPUs (AMD EPYC).", "HSE06 band edges of a bulk crystal in our DFT code, 2 runs (4 to 10 atoms): 7 to 8 s each on 16 vCPUs (AMD EPYC).", "r²SCAN+rVV10 relaxation of a slab in our DFT code, 3 runs (64 to 244 atoms): 121 to 1,844 s each on 16 vCPUs (Intel Xeon).", "r²SCAN+rVV10 single point of a slab in our DFT code, 3 runs (64 to 244 atoms): 42 to 365 s each on 16 vCPUs (Intel Xeon)."]}